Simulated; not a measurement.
{"formula": "MgAl2Te3Se", "space_group": "P1", "property": "Seebeck coefficient against doping and temperature", "of": {"carriers": "electrons"}, "method": {"name": "Boltzmann equation at a constant relaxation time, on r²SCAN's bands with spin–orbit coupling and without rVV10", "program": "The DFT code and BoltzTraP2 26.3.1", "known_error": "In our only tests with gaps over 1 eV in r²SCAN, on three oxides and TiCoSb, whose gaps reach 2.2 eV, it fell short of all 14 measured coefficients, typically by a third."}, "notes": ["BoltzTraP2 interpolated the bands from 618 k-points that symmetry leaves distinct, and misses further points near the edges by about 2 meV.", "Each mass is that of one parabolic band with as many electrons and the same conductivity or Seebeck coefficient.", "The values without an axis are for grains of all orientations side by side. In so low a symmetry the axes are the conductivity's principal ones, which are found anew at each doping and temperature.", "While one sign of carrier conducts, the coefficient depends on how the relaxation time changes with energy, and not on its length. The second set of values has scattering in proportion to the density of states, which in doped crystals missed measurements by more, nearly always falling short, and sometimes had the wrong sign.", "Doping only moves the Fermi level in the static crystal's bands, which is crude at 10²¹ per cm³. Phonon drag and polarons are left out, and whether the crystal can be so doped or so heated isn't calculated.", "The remaining notes are on the crystal's structure and ground state.", "The gap in r²SCAN+rVV10 is typically 20 to 30% too narrow, by our tests.", "With spin–orbit coupling a gap in r²SCAN+rVV10 is usually too narrow, so it needn't be nearer the real one than the gap without."], "caution": "Some of these results are doubtful; see the notes after them.", "structure": {"cell": {"a": 6.065, "b": 6.126, "c": 7.12, "alpha": 115.15, "beta": 113.92, "gamma": 90.99}, "sites": [["Mg", "1a", 0, 0, 0], ["Al", "1a", 0.5259, 0.5261, 0.0039], ["Al", "1a", 0.7603, 0.286, 0.5198], ["Te", "1a", 0.1463, 0.1438, 0.7357], ["Te", "1a", 0.4037, 0.8854, 0.2825], ["Te", "1a", 0.9043, 0.4293, 0.2813], ["Se", "1a", 0.6249, 0.6222, 0.7473]], "relaxed_in": "r²SCAN+rVV10", "starting_structure": "a calculated one from the Open Quantum Materials Database"}, "values": {"net_doping_per_cm3": [1e+18, 1e+19, 1e+20, 1e+21], "seebeck_coefficient_microvolt_per_K": {"300 K": [-405, -218, -102, -46], "600 K": [-546, -352, -193, -88], "900 K": [-639, -443, -262, -122]}, "seebeck_coefficient_with_scattering_by_density_of_states_microvolt_per_K": {"300 K": [-343, -154, -22, -15], "600 K": [-436, -241, -80, -26], "900 K": [-509, -313, -137, -39]}, "seebeck_coefficient_by_axis_microvolt_per_K": {"best conducting": {"300 K": [-398, -209, -91, -44], "600 K": [-528, -336, -179, -85], "900 K": [-625, -429, -252, -123]}, "second": {"300 K": [-402, -214, -111, -46], "600 K": [-548, -357, -209, -86], "900 K": [-652, -456, -271, -123]}, "third": {"300 K": [-431, -244, -110, -50], "600 K": [-574, -378, -196, -93], "900 K": [-646, -450, -267, -122]}}, "conductivity_over_relaxation_time_1e18_per_ohm_m_s": {"300 K": [0.066, 0.66, 5.9, 49], "600 K": [0.06, 0.59, 5.5, 47], "900 K": [0.053, 0.53, 5.1, 43]}, "conductivity_over_relaxation_time_by_axis_1e18_per_ohm_m_s": {"best conducting": {"300 K": [0.1, 0.99, 7.9, 56], "600 K": [0.082, 0.81, 7.1, 54], "900 K": [0.068, 0.68, 6.3, 50]}, "second": {"300 K": [0.058, 0.58, 5.1, 49], "600 K": [0.052, 0.51, 5.0, 46], "900 K": [0.049, 0.49, 4.8, 43]}, "third": {"300 K": [0.038, 0.4, 4.7, 40], "600 K": [0.045, 0.45, 4.5, 39], "900 K": [0.043, 0.43, 4.2, 37]}}, "fermi_level_above_the_conduction_band_bottom_eV": {"300 K": [-0.05, 0.01, 0.13, 0.35], "600 K": [-0.18, -0.05, 0.1, 0.34], "900 K": [-0.34, -0.16, 0.04, 0.31]}, "conductivity_mass_in_electron_masses": {"300 K": [0.43, 0.43, 0.48, 0.58], "600 K": [0.47, 0.48, 0.51, 0.61], "900 K": [0.53, 0.53, 0.55, 0.65]}, "seebeck_mass_in_electron_masses": {"300 K": [0.5, 0.52, 0.79, 1.6], "600 K": [0.75, 0.77, 0.97, 1.5], "900 K": [1.0, 1.0, 1.2, 1.5]}, "highest_power_factor_over_relaxation_time_1e10_W_per_m_K2_s": {"300 K": 11, "600 K": 36, "900 K": 65}, "doping_at_that_power_factor_per_cm3": {"300 K": 7e+20, "600 K": 9e+20, "900 K": 1e+21}, "seebeck_coefficient_at_that_power_factor_microvolt_per_K": {"300 K": -56, "600 K": -94, "900 K": -122}, "with_a_coefficient_of_at_least_100_microvolt_per_K": {"highest_power_factor_over_relaxation_time_1e10_W_per_m_K2_s": {"300 K": 6.2, "600 K": 36}, "doping_at_that_power_factor_per_cm3": {"300 K": 1e+20, "600 K": 7e+20}, "seebeck_coefficient_at_that_power_factor_microvolt_per_K": {"300 K": -101, "600 K": -100}}, "gap_of_these_bands_eV": 2.42}, "ground_state": {"method": "r²SCAN+rVV10", "program": "dft", "energy_above_hull_meV_per_atom": 10, "magnetic_order": "none"}, "notes_on_the_results": {"notes": ["The bands have a gap of 2.42 eV, against a gap of 2.61 eV without spin–orbit coupling.", "Within 0.3 eV of their bottom, the conduction bands have minima at Γ (one valley), at a point near k = (0.01, 0.07, 0.44) (2 valleys, in one spin–orbit branch, 0.10 eV higher), at the zone-boundary point k = (0, 0, 0.5) (one valley, in one spin–orbit branch, 0.12 eV higher), at the zone-boundary point k = (0.5, 0.5, −0.5) (one valley, 0.20 eV higher) and further off at other points. Here k is in the reciprocal axes of the conventional cell. Valleys with a barrier of under 15 meV between them count as one. Where the coupling parts the spins, a valley that is named for a point may lie beside it.", "The highest power factor is sought among the dopings of 10¹⁷ to 10²¹ per cm³ that give the coefficient the carriers' own sign, and leave the Fermi level within 0.5 eV of the gap. At 900 K it is still rising at one of those limits. At 300 and 600 K its coefficient is under 100 μV/K in size, so the carriers' own conduction of heat would leave a poor thermoelectric."]}, "run_times": {"this_property": ["r²SCAN single point, 2 runs (7 atoms): 12 s (48 k-points) and 35 s (180 k-points) on 4 vCPUs (AMD EPYC).", "r²SCAN single point with band energies (7 atoms, 48 k-points, bands at 197 k-points): 13 s on 16 vCPUs (AMD EPYC).", "r²SCAN single point with band energies, 2 runs (7 atoms, 48 k-points): 18 s (bands at 30 k-points) and 23 s (bands at 82 k-points) on 4 vCPUs (AMD EPYC).", "r²SCAN+SOC single point with band energies, 3 runs (7 atoms, 48 k-points): from 26 s (bands at 92 k-points) to 57 s (bands at 300 k-points) on 16 vCPUs (AMD EPYC), summing to 2.0 min.", "BoltzTraP2, band interpolation and Boltzmann transport (7 atoms, 18 bands, 618 irreducible k-points): 14 s on 4 vCPUs (AMD EPYC).", "BoltzTraP2, band interpolation and search for valleys (7 atoms, 18 bands, 618 irreducible k-points): 7 s on 4 vCPUs (AMD EPYC).", "Together these used 43 vCPU-minutes."]}}